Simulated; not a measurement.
{"formula": "La2Pt4InGa3", "space_group": "P-4m2", "property": "Bader charges", "method": {"name": "r²SCAN, with Bader's analysis of the density", "program": "our DFT code", "known_error": "In our tests on over 100 crystals, our DFT code's and VASP's mean charges of an element differed by 0.01 e in the median, and by about 0.3 e at most, in perchlorates, where our DFT code's match a calculation with all the electrons."}, "notes": ["Sites are numbered by element in the order of the structure's list, and are given only where an element's atoms differ by 0.05 e or more.", "A Bader charge is not an oxidation state: in a salt it's usually smaller, and in an alloy it also counts how the atoms share the space.", "Our own script averages the atoms' charges, and gives any maximum of the density on a bond between two like atoms of a non-metal or metalloid to those atoms.", "Electrons between the atoms, as in an electride, count as an atom's unless the density has a maximum there.", "The values leave out spin–orbit coupling."], "values": {"mean_charges_e": {"La": 1.69, "Pt": -1.28, "In": 0.47, "Ga": 0.42}, "charges_of_unlike_sites_e": {"Pt1": -1.03, "Pt2": -1.04, "Pt3": -1.52, "Ga1": 0.3, "Ga2": 0.48}, "mean_basin_volumes_Å3": {"La": 21.4, "Pt": 24.6, "In": 18.2, "Ga": 14.4}}, "structure": {"cell": {"a": 4.371, "c": 10.622}, "sites": [["La", "2g", 0, 0.5, 0.2434], ["Pt", "1a", 0, 0, 0], ["Pt", "1b", 0.5, 0.5, 0], ["Pt", "2g", 0, 0.5, 0.6453], ["In", "1c", 0.5, 0.5, 0.5], ["Ga", "1d", 0, 0, 0.5], ["Ga", "2g", 0, 0.5, 0.8787]], "relaxed_in": "r²SCAN", "starting_structure": "a calculated one from the Alexandria database"}, "ground_state": {"method": "r²SCAN", "program": "our DFT code", "energy_above_hull_meV_per_atom": 13, "magnetic_order": "none"}, "run_times": {"this_property": ["Our DFT code, r²SCAN single point with Bader charges (10 atoms, 432 k-points): 38 s on 4 vCPUs (AMD EPYC)."]}}